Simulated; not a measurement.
{"formula": "C15H18NOP", "space_group": "P2_1", "property": "relaxed structure and formation energy", "method": {"name": "r²SCAN+rVV10", "program": "dft", "known_error": "On molecular and organic crystals with hydrogen in our tests, none with a Hubbard U, it put 14 formation energies 0.1 eV per atom below their measured enthalpies, and made volumes 5% too small, on average. Its competing phases and elements may have used any of our builds. Put on one zero, their energies agreed within 0.13 meV per atom in nine of ten, but about one magnetic run in fifty ended in another state."}, "notes": ["The hull is built from a list of measured and predicted phases of these elements, in the same method. Most of those were relaxed by a learned potential and then loosely by DFT, which in a few left the potential's cell as it was.", "The formation energy leaves out zero-point energy, which matters with so much hydrogen, and in our tests those of compounds rich in N–H bonds lay 0.06 to 0.19 eV per atom below their measured enthalpies.", "The cohesive energy is relative to free atoms, and not to free molecules.", "An organic compound can lie far above the hull and still keep, since its bonds change only over high barriers.", "The groups are judged by their atoms' distances, and leave out bonds to metals.", "A label such as C1 counts that element's sites, in the structure's order.", "The formation energy is relative to graphite, H₂ molecules, black P (measured enthalpies usually start from red P or else from white P, which lies higher), O₂ molecules and N₂ molecules.", "Our list of phases has no other structure of this formula, so none was compared.", "In a crystal of molecules, the gap in r²SCAN+rVV10 was typically 35 to 45% narrower than by G₀W₀ in our tests."], "values": {"formation_energy_eV_per_atom": -0.079, "energy_above_hull_meV_per_atom": 197, "cohesive_energy_eV_per_atom": 4.77, "band_gap_eV": 3.32, "gap_is_direct": false, "least_direct_gap_eV": 3.38, "density_g_per_cm3": 1.29, "volume_Å3_per_atom": 9.26, "magnetic_order": "none", "covalent_groups_of_non_metals_per_formula_unit": {"C15H18NOP": 1}, "dimensions_of_bonding": 0, "is_polar": true, "nearest_neighbours_Å": {"H–N": 1.01, "C–H": 1.08, "C–N": 1.36, "C–O": 1.36, "C–C": 1.38, "H–P": 1.42}, "neighbours": {"C1": "1 H at 1.10 Å, 1 N at 1.45 Å and 2 C at 1.52 Å", "C2": "3 C (2 at 1.39 and 1 at 1.52 Å)", "C3, C7, C8, C9, C11, C12, C13 and C14": "1 H at 1.08 to 1.09 Å and 2 C at 1.38 to 1.41 Å (C–C–C 118 to 122°)", "C4": "1 N at 1.36 Å and 2 C at 1.41 and 1.42 Å", "C5": "3 H at 1.09 Å and 1 C at 1.52 Å", "C6": "2 C at 1.39 and 1.42 Å (119° apart) and 1 P at 1.82 Å", "C10": "1 O at 1.36 Å and 2 C at 1.40 Å", "C15": "3 H at 1.09 Å and 1 O at 1.42 Å", "H1": "1 N at 1.01 Å", "H2, H4, H6, H7, H8, H9, H10, H11, H12, H13, H14, H15, H16, H17 and H18": "1 C at 1.08 to 1.10 Å", "H3 and H5": "1 P at 1.42 to 1.43 Å", "P": "2 H at 1.42 and 1.43 Å (93° apart) and 1 C at 1.82 Å", "O": "2 C at 1.36 and 1.42 Å (118° apart)", "N": "1 H at 1.01 Å and 2 C at 1.36 and 1.45 Å (C–N–C 125°)"}, "lowest_mixture_of_other_formulas": [{"formula": "CH4", "space_group": "I-43m", "share_of_atoms": 0.567, "formation_energy_eV_per_atom": -0.258, "structure_is_from": "the Materials Project"}, {"formula": "C", "share_of_atoms": 0.303}, {"formula": "(NH4)4P4O12", "space_group": "Cmce", "share_of_atoms": 0.083, "formation_energy_eV_per_atom": -1.334, "structure_is_from": "the Materials Project"}, {"formula": "PN2H", "space_group": "P2_12_12_1", "share_of_atoms": 0.037, "formation_energy_eV_per_atom": -0.521, "structure_is_from": "the Materials Project"}, {"formula": "P", "share_of_atoms": 0.009}], "energy_above_that_mixture_meV_per_atom": 197}, "structure": {"cell": {"a": 7.883, "b": 7.528, "c": 11.74, "beta": 106.86}, "sites": [["C", "2a", 0.0335, 0, 0.3084], ["C", "2a", 0.1073, 0.5695, 0.6383], ["C", "2a", 0.1053, 0.5196, 0.5237], ["C", "2a", 0.1527, 0.3621, 0.8793], ["C", "2a", 0.1919, 0.1257, 0.3404], ["C", "2a", 0.2109, 0.3601, 0.0059], ["C", "2a", 0.2212, 0.5944, 0.4673], ["C", "2a", 0.2319, 0.6944, 0.6982], ["C", "2a", 0.2272, 0.2384, 0.8175], ["C", "2a", 0.3416, 0.7231, 0.5272], ["C", "2a", 0.3357, 0.234, 0.0641], ["C", "2a", 0.3479, 0.77, 0.6433], ["C", "2a", 0.3531, 0.1171, 0.879], ["C", "2a", 0.408, 0.1118, 0.0027], ["C", "2a", 0.467, 0.7601, 0.3671], ["H", "2a", 0.0223, 0.0651, 0.131], ["H", "2a", 0.0106, 0.4203, 0.4764], ["H", "2a", 0.0521, 0.0021, 0.9558], ["H", "2a", 0.0766, 0.8698, 0.3482], ["H", "2a", 0.1483, 0.6767, 0.0381], ["H", "2a", 0.1524, 0.2566, 0.301], ["H", "2a", 0.1856, 0.2376, 0.7211], ["H", "2a", 0.217, 0.5523, 0.3783], ["H", "2a", 0.2381, 0.7329, 0.7885], ["H", "2a", 0.2409, 0.1421, 0.4365], ["H", "2a", 0.3, 0.0758, 0.3087], ["H", "2a", 0.3392, 0.7723, 0.299], ["H", "2a", 0.3771, 0.2324, 0.1606], ["H", "2a", 0.4087, 0.0239, 0.8292], ["H", "2a", 0.4461, 0.8667, 0.6886], ["H", "2a", 0.4371, 0.3494, 0.6533], ["H", "2a", 0.5047, 0.0152, 0.0501], ["H", "2a", 0.4872, 0.1227, 0.6307], ["P", "2a", 0.134, 0.5157, 0.0989], ["O", "2a", 0.4561, 0.8121, 0.4811], ["N", "2a", 0.0273, 0.4807, 0.82]], "relaxed_in": "r²SCAN+rVV10", "before_relaxation": {"source": "a measured one from the Crystallography Open Database", "space_group": "P2_1", "cell": {"a": 8.047, "b": 7.622, "c": 11.899, "beta": 106.67}, "sites": [["C", "2a", 0.0337, 0, 0.3044], ["C", "2a", 0.1029, 0.5697, 0.6414], ["C", "2a", 0.1037, 0.5162, 0.5297], ["C", "2a", 0.1538, 0.3679, 0.8815], ["C", "2a", 0.1913, 0.1214, 0.3357], ["C", "2a", 0.2107, 0.3673, 0.006], ["C", "2a", 0.2184, 0.5891, 0.4733], ["C", "2a", 0.2226, 0.6971, 0.6984], ["C", "2a", 0.2272, 0.2467, 0.8203], ["C", "2a", 0.3341, 0.7178, 0.5312], ["C", "2a", 0.335, 0.2443, 0.0633], ["C", "2a", 0.3367, 0.7698, 0.6437], ["C", "2a", 0.3526, 0.1281, 0.8815], ["C", "2a", 0.4068, 0.124, 0.0029], ["C", "2a", 0.4645, 0.7458, 0.3747], ["H", "2a", 0.0155, 0.0564, 0.1375], ["H", "2a", 0.0245, 0.4282, 0.4907], ["H", "2a", 0.0406, 0.0024, 0.9557], ["H", "2a", 0.0709, 0.8812, 0.3378], ["H", "2a", 0.1477, 0.6729, 0.0432], ["H", "2a", 0.1577, 0.2372, 0.3007], ["H", "2a", 0.1912, 0.2457, 0.737], ["H", "2a", 0.2172, 0.5513, 0.397], ["H", "2a", 0.2256, 0.734, 0.7753], ["H", "2a", 0.2351, 0.1329, 0.4211], ["H", "2a", 0.2823, 0.072, 0.3053], ["H", "2a", 0.3514, 0.7557, 0.3157], ["H", "2a", 0.3718, 0.243, 0.1467], ["H", "2a", 0.402, 0.0481, 0.8388], ["H", "2a", 0.4175, 0.8561, 0.6834], ["H", "2a", 0.4507, 0.3189, 0.6485], ["H", "2a", 0.4907, 0.0413, 0.0438], ["H", "2a", 0.4972, 0.1232, 0.6193], ["P", "2a", 0.1332, 0.5185, 0.0984], ["O", "2a", 0.45, 0.8034, 0.4854], ["N", "2a", 0.0291, 0.4851, 0.823]]}}, "measured": ["Measured at 100 K: a = 8.047 Å, b = 7.622 Å, c = 11.899 Å and β = 106.67° (source paper unknown; COD 7713205). The relaxed volume is 4.6% smaller. In the measured cell, the relaxed fractional coordinates put every atom but H within 0.16 Å of its measured place, and every H within 0.28 Å. A measured place of H is often rough, above all where it was found with X-rays, which hardly see H and put it too near the atom that it is bonded to."], "notes_on_the_results": {"notes": ["DFT reaches this structure both by itself and after a learned potential has taken the relaxation's first steps. No distortion of lower symmetry was looked for, except any that an order of spins or orbitals brings, so the crystal may be unstable against one.", "The strongest bonds, judged by their lengths, form separate C₁₅H₁₈PON groups, and the shortest contact between those is H–H at 2.10 Å. Between atoms other than H it is C–O at 3.23 Å.", "No moments survive from a start with parallel spins.", "The band gap is indirect, from the zone-boundary point k = (0.5, 0, −0.5) to Γ. The least direct gap lies at a point near k = (0.25, 0, −0.25). Here k is in the reciprocal axes of the conventional cell."]}, "run_times": {"relaxation_and_ground_state": ["The learned potential PET-MAD, first guess at the structure, which DFT may not use (72 atoms): 59 s on 4 vCPUs (AMD EPYC).", "r²SCAN+rVV10 single point, 2 runs (72 atoms, 12 k-points, spin-polarised): 15 to 22 s each on 16 vCPUs (AMD EPYC).", "r²SCAN+rVV10 relaxation, 3 runs (72 atoms): from 28 s (60 k-points, 2 steps) to 44 s (12 k-points, 14 steps) on 16 vCPUs (AMD EPYC), summing to 1.8 min.", "r²SCAN+rVV10 single point with band energies, 3 runs (72 atoms, 18 k-points): from 19 s (bands at 32 k-points) to 39 s (bands at 69 k-points) on 16 vCPUs (AMD EPYC), summing to 78 s.", "Together these used 63 vCPU-minutes."]}}